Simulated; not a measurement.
{"title": "Y dissolved in Ni₂Si", "series": ["Guests in Ni₂Si, on the Ni site", "Guests in Ni₂Si, on the Si site", "Y in silicides, on a metal's site", "Y in silicides, on a non-metal's site"], "method": "Plane-wave PAW DFT in our DFT code, in a neutral periodic cell of the ideal crystal, of fixed size, at 0 K, with no zero-point energy or spin–orbit coupling. The learned potential PET-OMat-S 1.0 proposed starting structures, and gives none of the values. r²SCAN relaxed them with quicker settings: a 2×2×2 k-mesh, a smearing of 0.2 eV, coarser grids, larger cores for a host's late metals, and plane waves that fade out around 390 eV. r²SCAN's energies are single points at those structures, on a 7×7×6 mesh (interpolated from a coarser one) with that cutoff at 510 eV and a search for lower electronic and magnetic states, and are extrapolated from a smearing of 0.1 eV to none. PBEsol, RPBE and optB86b-vdW gave single points on the coarse mesh, with spin only where r²SCAN has moments and with those structures stretched to each one's own lattice, and take r²SCAN's correction for the mesh.", "definitions": "A solution energy is that of putting one guest atom in the crystal, and is positive where that costs energy. The guest comes from hexagonal close-packed Y. A removed host atom goes to a reservoir at either of two limits. Each is where the host meets that pure element (face-centred cubic Ni; diamond-cubic Si) or, if that comes first, where the other element's vacancies cost nothing. Each method has its own limits, which are named as in r²SCAN. These are outer bounds, which ignore antisites, the host's other compounds and any that the guest would form. A relaxation volume is by how much the defect would swell the crystal at a fixed shape (which the bulk modulus also assumes), from the cell's pressure. The strain energy is roughly what that swelling would take off the solution energy, and hasn't been taken off. A route's highest saddle includes the making of any vacancy, and so is its activation energy in equilibrium, along its easiest direction. Routes and sites that aren't listed aren't compared, and may be lower.", "known_errors": "These solution energies haven't been checked against measurements. In compounds, activation energies were on average 51% off the measured ones, and 9 of 10 were too high. That misses our mark for the values. In tests, a final mesh 1.6 times as dense moved 9 solution energies by 0.03 eV on average (0.9% of their size, and 0.06 eV at most). Cells of twice the size moved 15 solution energies by 0.05 eV on average (1.4% of their size, and 0.19 eV at most). VASP in our DFT code's place moved 9 solution energies by 0.01 eV on average (0.3% of their size, and 0.03 eV at most).", "doubts": ["Some of these results are doubtful; see the notes after them."], "host": {"name": "Ni₂Si", "structure": "Co₂Si type", "space_group": "Pnma (62)", "r²SCAN lattice constants, Å": [4.93, 3.698, 7.01], "r²SCAN bulk modulus, GPa": 219, "supercell": "96 sites, at least 10.19 Å from their images", "formation energy, eV per atom": {"r²SCAN": -0.53, "PBEsol": -0.62, "RPBE": -0.51, "optB86b-vdW": -0.54}, "r²SCAN mean Bader charges, e": {"Ni": -0.28, "Si": 0.56}, "r²SCAN chemical potentials, in eV from the pure elements'": {"Ni-rich": {"Ni": 0.0, "Si": -1.58}, "Si-rich": {"Ni": -0.79, "Si": 0.0}}}, "sites": {"on the Ni site": {"solution energy, eV": {"against pure Ni": {"r²SCAN": 2.16, "PBEsol": 2.14, "RPBE": 1.72, "optB86b-vdW": 1.75}, "Ni-rich": {"r²SCAN": 2.16, "PBEsol": 2.14, "RPBE": 1.72, "optB86b-vdW": 1.75}, "Si-rich": {"r²SCAN": 1.37, "PBEsol": 1.2, "RPBE": 0.94, "optB86b-vdW": 0.95}}, "agreement": "r²SCAN, PBEsol, RPBE and optB86b-vdW put its value against pure Ni from 1.72 to 2.16 eV, a spread of 20% of r²SCAN's value.", "in r²SCAN": {"guest's nearest atoms' distances, Å": {"Ni": [2.65, 2.65, 2.67, 2.68, 2.72, 2.75, 2.75, 2.78, 3.16, 3.16], "Si": [2.66, 2.66, 2.7, 2.74, 2.74, 3.31]}, "guest's Bader charge, e": 1.51, "guest's Bader volume, Å³": 11.8, "guest's moment, μB": 0.0, "relaxation volume, Å³": 19.3, "those distances in the perfect crystal, Å": {"Si": [2.32, 2.32, 2.39, 2.55, 2.55], "Ni": [2.54, 2.54, 2.54, 2.54, 2.56, 2.61, 2.69, 2.69]}, "guest's distance from the site, Å": 0.09, "largest move of a host atom, Å": 0.44, "strain energy of the fixed cell, eV": 0.25, "atoms around the guest (x y z from it, Å)": "Ni 1.62 1.85 -1.00; Ni 1.62 -1.85 -1.00; Si -1.67 1.98 -0.60; Si -1.67 -1.98 -0.60; Ni 2.57 0.00 0.72; Ni 0.74 0.00 2.58; Si 1.12 0.00 -2.45; Ni -2.63 0.00 0.71; Si 1.34 1.94 1.41; Si 1.34 -1.94 1.41; Ni -1.10 1.88 1.69; Ni -1.10 -1.88 1.69; Ni -2.16 0.00 -1.76; Ni -0.45 1.73 -2.61; Ni -0.45 -1.73 -2.61; Si -1.57 0.00 2.91", "each Wyckoff site's energy over the lowest, with the quicker settings, eV": [["4c", 0.0], ["4c", 0.81]]}}, "on the Si site": {"solution energy, eV": {"against pure Si": {"r²SCAN": 2.17, "PBEsol": 2.23, "RPBE": 1.85, "optB86b-vdW": 1.74}, "Ni-rich": {"r²SCAN": 0.59, "PBEsol": 0.35, "RPBE": 0.31, "optB86b-vdW": 0.13}, "Si-rich": {"r²SCAN": 2.17, "PBEsol": 2.23, "RPBE": 1.85, "optB86b-vdW": 1.74}}, "agreement": "r²SCAN, PBEsol, RPBE and optB86b-vdW put its value against pure Si from 1.74 to 2.23 eV, a spread of 23% of r²SCAN's value.", "in r²SCAN": {"guest's nearest atoms' distances, Å": {"Ni": [2.49, 2.49, 2.55, 2.55, 2.56, 2.57, 2.6, 2.7, 2.75, 2.75, 3.12], "Si": [3.08, 3.09, 3.09, 3.12]}, "guest's Bader charge, e": 1.47, "guest's Bader volume, Å³": 11.9, "guest's moment, μB": 0.0, "relaxation volume, Å³": 15.0, "those distances in the perfect crystal, Å": {"Ni": [2.29, 2.29, 2.29, 2.3, 2.32, 2.32, 2.39, 2.55, 2.55, 2.68]}, "guest's distance from the site, Å": 0.14, "largest move of a host atom, Å": 0.3, "strain energy of the fixed cell, eV": 0.15, "atoms around the guest (x y z from it, Å)": "Ni 0.71 2.07 1.19; Ni 0.71 -2.07 1.19; Ni -1.28 -2.04 -0.83; Ni -1.28 2.04 -0.83; Ni -0.89 0.00 2.40; Ni -0.13 0.00 -2.57; Ni 2.60 0.00 0.22; Ni -2.69 0.00 0.29; Ni 1.25 1.97 -1.45; Ni 1.25 -1.97 -1.45; Si -2.35 0.00 -1.98; Si -1.99 1.85 1.46; Si -1.99 -1.85 1.46; Ni 1.66 0.00 2.64; Si 2.34 0.00 -2.06"}}}, "compared": {"Ni-rich": {"lowest of these sites": {"r²SCAN": "Si site", "PBEsol": "Si site", "RPBE": "Si site", "optB86b-vdW": "Si site"}, "each route's highest saddle over the guest on its lowest site, eV": {"by Ni vacancies": {"r²SCAN": 3.8, "PBEsol": 4.1, "RPBE": 3.49, "optB86b-vdW": 3.8}}}, "Si-rich": {"lowest of these sites": {"r²SCAN": "Ni site", "PBEsol": "Ni site", "RPBE": "Ni site", "optB86b-vdW": "Ni site"}, "each route's highest saddle over the guest on its lowest site, or in a pair with a vacancy where that lies lower, eV": {"by Ni vacancies": {"r²SCAN": 1.66, "PBEsol": 1.65, "RPBE": 1.45, "optB86b-vdW": 1.53}}, "such a pair's depth under the lowest site, with its vacancy paid for and with no clusters, eV": {"on Ni sites": {"r²SCAN": 0.22, "PBEsol": 0.27, "RPBE": 0.13, "optB86b-vdW": 0.16}}}}, "notes_on_the_results": {"doubts": ["The route by Ni vacancies has doubts, which its own record lists."]}, "run_times": ["r²SCAN relaxation of the perfect supercell, in our DFT code (96 atoms): 31 s on 16 vCPUs (AMD EPYC).", "r²SCAN single points at the full cutoff, on the fine mesh with a search for lower electronic states, and on the coarse mesh, in our DFT code, 3 runs (96 atoms): 29 to 30 s each on one H100.", "single points in PBEsol, RPBE, optB86b-vdW, in our DFT code, 3 runs (96 atoms): 12 to 16 s each on one H100.", "relaxations of a reference crystal or molecule in each functional, in our DFT code, 8 runs (1 to 12 atoms): 6 to 52 s each on 8 vCPUs (AMD EPYC).", "a search for single sites' forms with the learned potential PET-OMat-S 1.0, which only proposes structures, 2 runs (96 atoms): 62 to 72 s each on 4 vCPUs (AMD EPYC).", "r²SCAN relaxations of one site, in our DFT code, 2 runs (96 atoms): 50 to 105 s each on 8 vCPUs (AMD EPYC 9755)."]}